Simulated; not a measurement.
{"formula": "HfFe2P2", "space_group": "I4/mmm", "property": "relaxed structure and formation energy", "method": {"name": "r²SCAN", "program": "dft", "known_error": "On compounds other than oxides and halides in our tests, it missed measured formation enthalpies by 0.06 eV per atom and volumes by 1.6% on average. Its competing phases and elements may have used any of our builds. Put on one zero, their energies agreed within 0.13 meV per atom in nine of ten, but about one magnetic run in fifty ended in another state."}, "notes": ["A learned potential took the relaxation's first steps, and DFT finished it. No distortion of lower symmetry was looked for, except any that an order of spins or orbitals brings, so the crystal may be unstable against one.", "The values with spin–orbit coupling rest on a further run, with no atom moved. All the others leave it out.", "The hull is built from a list of measured and predicted phases of these elements, in the same method. Most of those were relaxed by a learned potential and then loosely by DFT, which in a few left the potential's cell as it was.", "In our tests the cohesive energies of 22 transition metals missed by 0.4 eV per atom on average, and a compound carries its elements' errors in proportion.", "The states at the Fermi level are averaged over about 0.1 eV.", "The formation energy is relative to hcp Hf, ferromagnetic bcc Fe and black P (measured enthalpies usually start from red P or else from white P, which lies higher).", "Our list of phases has no other structure of this formula, so none was compared.", "r²SCAN puts the magnetic metals Cr, Fe and Co too low in energy beside many of their compounds, so one that has been made can seem unstable, most of all where that element is among its competing phases. In our tests, the formation energies of CoSb, Co₂P, Zr₂Co, HfCo₂, FeGe, FeSi and Cr₃Si lay about 0.1 to 0.2 eV per atom above measured ones, but those of Pt's alloys with Cr or Fe (CrPt₃, FePt, FePt₃ and Fe₃Pt) lay about as far below."], "values": {"formation_energy_eV_per_atom": -0.723, "energy_above_hull_meV_per_atom": 64, "cohesive_energy_eV_per_atom": 5.22, "band_gap_eV": 0.0, "states_at_fermi_level_per_eV_per_atom": 0.39, "unenhanced_sommerfeld_coefficient_mJ_per_K2_per_mol_of_atoms": 0.92, "density_g_per_cm3": 9.43, "volume_Å3_per_atom": 12.4, "magnetic_order": "none", "formation_energy_with_spin_orbit_eV_per_atom": -0.72, "band_gap_with_spin_orbit_eV": 0.0, "states_at_fermi_level_with_spin_orbit_per_eV_per_atom": 0.39, "dimensions_of_bonding": 3, "is_polar": false, "nearest_neighbours_Å": {"Fe–P": 2.17, "Hf–P": 2.85}, "neighbours": {"Hf": "8 P at 2.85 Å, 8 Fe at 2.92 Å and 4 Hf at 3.70 Å [2 more P at 3.40 Å]", "Fe": "4 P at 2.17 Å, 4 Fe at 2.62 Å and 4 Hf at 2.92 Å [FeP₄ tetrahedron, angles 106 to 117°]", "P": "4 Fe at 2.17 Å, 1 P at 2.27 Å and 4 Hf at 2.85 Å"}, "lowest_mixture_of_other_formulas": [{"formula": "HfFe5P3", "space_group": "P2_1/m", "share_of_atoms": 0.6, "formation_energy_eV_per_atom": -0.572, "structure_is_by_analogy": true}, {"formula": "HfP", "space_group": "P6_3/mmc", "share_of_atoms": 0.267, "formation_energy_eV_per_atom": -1.437, "structure_is_from": "the Materials Project"}, {"formula": "FeP", "space_group": "Pnma", "share_of_atoms": 0.133, "formation_energy_eV_per_atom": -0.45, "structure_is_from": "the Materials Project"}], "energy_above_that_mixture_meV_per_atom": 64}, "structure": {"cell": {"a": 3.699, "c": 9.061}, "sites": [["Hf", "2a", 0, 0, 0], ["Fe", "4d", 0, 0.5, 0.25], ["P", "4e", 0, 0, 0.3749]], "relaxed_in": "r²SCAN", "before_relaxation": {"source": "a calculated one from the Open Quantum Materials Database", "space_group": "I4/mmm", "cell": {"a": 3.716, "c": 9.112}, "sites": [["Hf", "2a", 0, 0, 0], ["Fe", "4d", 0, 0.5, 0.25], ["P", "4e", 0, 0, 0.3758]]}}, "notes_on_the_results": {"notes": ["Through its 8 P, Hf shares faces with 4 Hf, edges with 4 Hf and 8 Fe, and corners with 16 Fe. Through its 4 P, Fe shares edges with 4 Hf and 4 Fe, and corners with 8 Hf and 4 Fe (Fe–P–Fe 117°).", "The relaxed crystal is itself among the listed phases, one from OQMD.", "No lower state came from starting with parallel or opposed spins."]}, "run_times": {"relaxation_and_ground_state": ["The learned potential PET-OMat, first guess at the structure, which DFT may not use (5 atoms): 9 s on 4 vCPUs (AMD EPYC).", "r²SCAN single point, 17 runs: from 6 s (5 atoms, 512 k-points, light settings) to 48 s (10 atoms, 256 k-points, spin-polarised, light settings) on 4 vCPUs (Intel Xeon), summing to 5.3 min.", "r²SCAN single point, 3 runs (spin-polarised, light settings): from 14 s (10 atoms, 288 k-points) to 20 s (20 atoms, 144 k-points) on 16 vCPUs (Intel Xeon), summing to 54 s.", "r²SCAN relaxation, 3 runs (5 atoms): from 12 s (576 k-points, 6 steps) to 28 s (512 k-points, spin-polarised, 8 steps) on 4 vCPUs (Intel Xeon), summing to 65 s.", "r²SCAN relaxation, 2 runs (10 atoms, 256 k-points, spin-polarised, 9 steps): 35 to 40 s each on 16 vCPUs (Intel Xeon).", "r²SCAN single point with band energies (5 atoms, 864 k-points, bands at 336 k-points): 27 s on 4 vCPUs (Intel Xeon).", "r²SCAN single point with density of states (5 atoms, 432 k-points, 3,456-point k-mesh for the density of states): 25 s on 4 vCPUs (Intel Xeon).", "r²SCAN+SOC single point with density of states (5 atoms, 432 k-points, 3,456-point k-mesh for the density of states): 14 s on 16 vCPUs (Intel Xeon).", "Together these used 68 vCPU-minutes."]}}